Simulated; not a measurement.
{"formula": "SrBi2Ta2O9", "space_group": "I4/mmm", "property": "relaxed structure and formation energy", "method": {"name": "r²SCAN", "program": "dft", "known_error": "On oxides and halides in our tests, it missed measured formation enthalpies by 0.07 eV per atom and volumes by 1% on average. Its competing phases and elements may have used one too. Put on one zero, their energies agreed within 0.13 meV per atom in nine of ten, but about one magnetic run in fifty ended in another state."}, "notes": ["A learned potential took the relaxation's first steps, and DFT finished it. No distortion of lower symmetry was looked for, except any that an order of spins or orbitals brings, so the crystal may be unstable against one.", "The values with spin–orbit coupling rest on a further run, with no atom moved. All the others leave it out. In our tests on four compounds of Pb, formation energies lay 0.12 eV per atom below measured enthalpies on average without the coupling, and 0.03 below with it.", "The hull is built from a list of measured and predicted phases of these elements, in the same method. Most of those were relaxed by a learned potential and then loosely by DFT, which in a few left the potential's cell as it was.", "In our tests the cohesive energies of 22 transition metals missed by 0.4 eV per atom on average, and a compound carries its elements' errors in proportion.", "Without spin–orbit coupling, which lowers free atoms of Tl, Pb, Bi and Po, the cohesive energy is too high.", "A label such as O1 counts that element's sites, in the structure's order.", "The formation energy is relative to fcc Sr (ferromagnetic in r²SCAN, unlike the real metal; the moments lower that metal by about 8 meV per Sr atom), rhombohedral Bi, bcc Ta and O₂ molecules.", "A real form can lie above another if it is made at high pressure or temperature. DFT can also misrank two forms, as r²SCAN puts rutile above anatase, and hcp Co above bcc.", "With spin–orbit coupling a gap in r²SCAN is usually too narrow, so it needn't be nearer the real one than the gap without."], "structure": {"cell": {"a": 3.905, "c": 24.673}, "sites": [["Sr", "2a", 0, 0, 0], ["Bi", "4e", 0, 0, 0.2005], ["Ta", "4e", 0, 0, 0.4138], ["O", "2b", 0, 0, 0.5], ["O", "4d", 0, 0.5, 0.25], ["O", "4e", 0, 0, 0.3377], ["O", "8g", 0, 0.5, 0.0774]], "relaxed_in": "r²SCAN", "before_relaxation": {"source": "a calculated one from the Materials Project", "space_group": "I4/mmm", "cell": {"a": 3.937, "c": 25.17}, "sites": [["Sr", "2a", 0, 0, 0], ["Bi", "4e", 0, 0, 0.2005], ["Ta", "4e", 0, 0, 0.415], ["O", "2b", 0, 0, 0.5], ["O", "4d", 0, 0.5, 0.25], ["O", "4e", 0, 0, 0.3393], ["O", "8g", 0, 0.5, 0.0764]]}}, "values": {"formation_energy_eV_per_atom": -2.58, "energy_above_hull_meV_per_atom": 21, "cohesive_energy_eV_per_atom": 6.0, "band_gap_eV": 2.7, "gap_is_direct": false, "least_direct_gap_eV": 3.18, "density_g_per_cm3": 8.93, "volume_Å3_per_atom": 13.44, "magnetic_order": "none", "formation_energy_with_spin_orbit_eV_per_atom": -2.51, "band_gap_with_spin_orbit_eV": 2.27, "least_direct_gap_with_spin_orbit_eV": 2.67, "dimensions_of_bonding": 3, "is_polar": false, "nearest_neighbours_Å": {"Ta–O": 1.88, "Bi–O": 2.3, "Sr–O": 2.73}, "neighbours": {"Sr": "12 O (8 at 2.73 and 4 at 2.76 Å) [SrO₁₂ cuboctahedron]", "Bi": "8 O (4 at 2.30 and 4 at 2.92 Å) [1 more O at 3.38 Å]", "Ta": "6 O (1 at 1.88, 4 at 1.96 and 1 at 2.13 Å) [TaO₆ octahedron, uneven bonds, angles 84 to 96°]", "O1": "2 Ta at 2.13 Å (180° apart) and 4 Sr at 2.76 Å", "O2": "4 Bi at 2.30 Å", "O3": "1 Ta at 1.88 Å and 4 Bi at 2.92 Å", "O4": "2 Ta at 1.96 Å (167° apart) and 2 Sr at 2.73 Å"}, "shortest_distances_of_other_pairs_Å": {"Sr–Ta": 3.49, "Bi–Bi": 3.69, "Sr–Sr": 3.9, "Ta–Ta": 3.9, "Bi–Ta": 3.95}, "lowest_mixture_of_other_formulas": [{"formula": "Bi4Ta2O11", "space_group": "P-1", "share_of_atoms": 0.607, "formation_energy_eV_per_atom": -2.099, "structure_is_from": "the Materials Project"}, {"formula": "Sr2Ta2O7", "space_group": "Cmcm", "share_of_atoms": 0.393, "formation_energy_eV_per_atom": -3.331, "structure_is_from": "the Materials Project"}], "energy_above_that_mixture_meV_per_atom": 3}, "measured": ["Measured on SrBi2Ta2O9 (Cmc21): band gap 3.94 eV (photoconductivity).", "Measured on SrBi2Ta2O9 (orthorhombic layered perovskite, Cmc21): density 8.785 g/cm³ (theoretical density from lattice constants).", "Measured on SrBi2Ta2O9 (Cmc21): density 8.801 g/cm³ (from XRD lattice parameters).", "Measured: volume 13.85 Å³/atom (diffraction)."], "notes_on_the_results": {"notes": ["Through its 12 O, Sr shares faces with 4 Sr and 8 Ta, and corners with 4 Sr. Through its 8 O, Bi shares faces with 4 Bi, edges with 4 Bi, and corners with 4 Bi and 4 Ta. Through its 6 O, Ta shares faces with 4 Sr, and corners with 4 Bi and 5 Ta (Ta–O–Ta 167 to 180°).", "The strongest bonds, judged by their lengths, form layers, but the longer bonds between those, of which the shortest is Bi–O at 2.92 Å, add up to enough for the network to count as three-dimensional. They wouldn't if all were about 0.1 Å longer, so calling it three-dimensional says little about how firmly the layers hold.", "The crystal lies 21 meV per atom above another structure of this formula, a measured one (COD 1525918) in space group Cmc2_1. That structure has a formation energy of −2.601 eV per atom and 13.9 Å³ per atom, and is listed with 28 atoms in its primitive cell. On its own mesh of k-points, that structure's gap is 2.9 eV in r²SCAN.", "The relaxed crystal is itself among the listed phases, one from the Materials Project, and the Materials Project or the COD lists a sample in its space group.", "No moments survive from a start with parallel spins.", "The band gap is indirect, from the zone-boundary point k = (0.5, 0.5, 0) to Γ. The least direct gap lies at the zone-boundary point k = (0, 0, 1). Here k is in the reciprocal axes of the conventional cell.", "Without spin–orbit coupling, a wide gap in r²SCAN of an oxide of Bi is typically within about 10% of the measured edge of absorption."]}, "run_times": {"relaxation_and_ground_state": ["r²SCAN single point, 2 runs (14 atoms, 49 k-points): 9 s (spin-polarised) and 9 s on 4 vCPUs (Intel Xeon).", "r²SCAN relaxation, 2 runs (14 atoms): 13 s (200 k-points, 2 steps) and 22 s (49 k-points, 8 steps) on 4 vCPUs (Intel Xeon).", "r²SCAN single point with band energies (14 atoms, 49 k-points, bands at 48 k-points): 3 s on one H100 GPU.", "r²SCAN single point with band energies (14 atoms, 49 k-points, bands at 10 k-points): 7 s on 4 vCPUs (Intel Xeon Platinum 8488C).", "r²SCAN+SOC single point with band energies (14 atoms, 49 k-points, bands at 8 k-points): 17 s on 4 vCPUs (Intel Xeon 6975P-C).", "r²SCAN+SOC single point with band energies (14 atoms, 49 k-points, with a search for the band edges over many further k-points): 3 s on one H100 GPU.", "Together these used 5.1 vCPU-minutes and 6 s of an H100."]}}